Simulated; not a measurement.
{"formula": "C12H8Cl2N2O2Os", "space_group": "Pc", "property": "relaxed structure and formation energy", "method": {"name": "r²SCAN+rVV10", "program": "dft", "known_error": "On molecular and organic crystals with hydrogen in our tests, none with a Hubbard U, it put 14 formation energies 0.1 eV per atom below their measured enthalpies, and made volumes 5% too small, on average. Its competing phases and elements may have used any of our builds. Put on one zero, their energies agreed within 0.13 meV per atom in nine of ten, but about one magnetic run in fifty ended in another state."}, "notes": ["The values with spin–orbit coupling rest on a further run, with no atom moved. All the others leave it out.", "The hull is built from a list of measured and predicted phases of these elements, in the same method. Most of those were relaxed by a learned potential and then loosely by DFT, which in a few left the potential's cell as it was.", "In our tests the cohesive energies of 22 transition metals missed by 0.4 eV per atom on average, and a compound carries its elements' errors in proportion.", "The formation energy leaves out zero-point energy, which matters with so much hydrogen.", "The cohesive energy is relative to free atoms, and not to free molecules.", "An organic compound can lie far above the hull and still keep, since its bonds change only over high barriers.", "The groups are judged by their atoms' distances, and leave out bonds to metals.", "A label such as N1 counts that element's sites, in the structure's order.", "The formation energy is relative to N₂ molecules, H₂ molecules, hcp Os, graphite, O₂ molecules and Cl₂ molecules.", "Our list of phases has no other structure of this formula, so none was compared.", "In a crystal of molecules, the gap in r²SCAN+rVV10 was typically 35 to 45% narrower than by G₀W₀ in our tests."], "values": {"formation_energy_eV_per_atom": -0.249, "energy_above_hull_meV_per_atom": 218, "cohesive_energy_eV_per_atom": 5.35, "band_gap_eV": 2.15, "gap_is_direct": false, "least_direct_gap_eV": 2.19, "density_g_per_cm3": 2.4, "volume_Å3_per_atom": 12.11, "magnetic_order": "none", "formation_energy_with_spin_orbit_eV_per_atom": -0.248, "band_gap_with_spin_orbit_eV": 2.09, "least_direct_gap_with_spin_orbit_eV": 2.13, "covalent_groups_of_non_metals_per_formula_unit": {"C10H8N2": 1, "CO": 2}, "dimensions_of_bonding": 0, "is_polar": true, "nearest_neighbours_Å": {"H–C": 1.08, "C–O": 1.15, "N–C": 1.34, "Os–C": 1.86, "Os–Cl": 2.41}, "neighbours": {"N1 and N2": "2 C at 1.34 to 1.36 Å (119° apart) and 1 Os at 2.13 Å", "H1, H2, H3, H4, H5, H6, H7 and H8": "1 C at 1.08 Å", "Os": "2 C at 1.86 Å (90° apart), 2 N at 2.13 Å and 2 Cl at 2.41 Å [OsC₂N₂Cl₂ octahedron, angles 77 to 98°]", "C1 and C2": "1 H at 1.08 Å, 1 N at 1.34 Å and 1 C at 1.38 to 1.39 Å (N–C–C 122°)", "C3 and C4": "1 O at 1.15 Å and 1 Os at 1.86 Å (O–C–Os 178 to 180°)", "C5, C6, C7, C8, C11 and C12": "1 H at 1.08 Å and 2 C at 1.38 to 1.39 Å (C–C–C 119°)", "C9 and C10": "1 N at 1.36 Å and 2 C at 1.39 to 1.46 Å", "O1 and O2": "1 C at 1.15 Å", "Cl1 and Cl2": "1 Os at 2.41 Å"}, "lowest_mixture_of_other_formulas": [{"formula": "NH4Cl", "space_group": "P-43m", "share_of_atoms": 0.444, "formation_energy_eV_per_atom": -0.706, "structure_is_from": "the Materials Project"}, {"formula": "C", "share_of_atoms": 0.407}, {"formula": "CO2", "space_group": "Pa-3", "share_of_atoms": 0.111, "formation_energy_eV_per_atom": -1.384, "structure_is_from": "the Materials Project"}, {"formula": "Os", "share_of_atoms": 0.037}], "energy_above_that_mixture_meV_per_atom": 218}, "structure": {"cell": {"a": 8.1, "b": 6.789, "c": 12.966, "beta": 113.48}, "sites": [["N", "2a", 0, 0.0604, 0], ["N", "2a", 0.0127, 0.3949, 0.8987], ["H", "2a", 0.1355, 0.1698, 0.6045], ["H", "2a", 0.165, 0.3873, 0.3664], ["H", "2a", 0.55, 0.1148, 0.8725], ["H", "2a", 0.5602, 0.3808, 0.8019], ["H", "2a", 0.5596, 0.1941, 0.4717], ["H", "2a", 0.5928, 0.3064, 0.2196], ["H", "2a", 0.8614, 0.3414, 0.5929], ["H", "2a", 0.9057, 0.1878, 0.2492], ["Os", "2a", 0.231, 0.2175, 0.0056], ["C", "2a", 0.0046, 0.109, 0.5543], ["C", "2a", 0.03, 0.4357, 0.351], ["C", "2a", 0.3971, 0.0388, 0.0993], ["C", "2a", 0.4174, 0.3721, 1.0017], ["C", "2a", 0.6788, 0.052, 0.9251], ["C", "2a", 0.6841, 0.1229, 0.4813], ["C", "2a", 0.6931, 0.4334, 0.8156], ["C", "2a", 0.7121, 0.3902, 0.268], ["C", "2a", 0.8389, 0.1421, 0.9361], ["C", "2a", 0.8458, 0.3278, 0.881], ["C", "2a", 0.8496, 0.2045, 0.5476], ["C", "2a", 0.8826, 0.3243, 0.2845], ["O", "2a", 0.4967, 0.076, 0.6566], ["O", "2a", 0.5334, 0.4684, 0.9996], ["Cl", "2a", 0.2025, 0.0428, 0.8379], ["Cl", "2a", 0.2103, 0.4064, 0.1573]], "relaxed_in": "r²SCAN+rVV10", "before_relaxation": {"source": "a measured one from the Crystallography Open Database", "space_group": "Pc", "cell": {"a": 8.182, "b": 6.818, "c": 13.114, "beta": 113.05}, "sites": [["N", "2a", 0, 0.0594, 0], ["N", "2a", 0.0117, 0.3899, 0.8963], ["H", "2a", 0.1155, 0.1617, 0.6008], ["H", "2a", 0.1417, 0.3959, 0.3595], ["H", "2a", 0.5726, 0.1042, 0.8816], ["H", "2a", 0.5812, 0.374, 0.7997], ["H", "2a", 0.5828, 0.1904, 0.4728], ["H", "2a", 0.6096, 0.3311, 0.2219], ["H", "2a", 0.8573, 0.3202, 0.5884], ["H", "2a", 0.8918, 0.2124, 0.2468], ["Os", "2a", 0.2242, 0.2176, 0.0027], ["C", "2a", 0.0038, 0.1075, 0.5552], ["C", "2a", 0.0263, 0.4423, 0.3479], ["C", "2a", 0.3981, 0.0409, 0.1], ["C", "2a", 0.4123, 0.3787, 0.9957], ["C", "2a", 0.6837, 0.047, 0.9261], ["C", "2a", 0.6897, 0.125, 0.4809], ["C", "2a", 0.6958, 0.4243, 0.8125], ["C", "2a", 0.7128, 0.403, 0.2655], ["C", "2a", 0.8393, 0.1364, 0.9356], ["C", "2a", 0.8445, 0.3232, 0.8785], ["C", "2a", 0.8511, 0.203, 0.5479], ["C", "2a", 0.8784, 0.3313, 0.2805], ["O", "2a", 0.4929, 0.0632, 0.6544], ["O", "2a", 0.5173, 0.4652, 0.9935], ["Cl", "2a", 0.2034, 0.0373, 0.8417], ["Cl", "2a", 0.2071, 0.4079, 0.1514]]}}, "measured": ["Measured at 120 K: a = 8.182 Å, b = 6.818 Å, c = 13.114 Å and β = 113.05° (Jakonen et al., Dalton transactions, 2007; COD 7005728). The relaxed volume is 2.9% smaller. In the measured cell, the relaxed fractional coordinates put every atom but H within 0.12 Å of its measured place, and every H within 0.22 Å. A measured place of H is often rough, above all where it was found with X-rays, which hardly see H and put it too near the atom that it is bonded to. One C atom's nearest O in the measured crystal lies at 1.05 Å, and in the relaxed one those two lie 1.15 Å apart. Either the calculation or the measurement may be at fault, since published coordinates are often much less sure than the cell."], "notes_on_the_results": {"notes": ["DFT reaches this structure both by itself and after a learned potential has taken the relaxation's first steps. No distortion of lower symmetry was looked for, except any that an order of spins or orbitals brings, so the crystal may be unstable against one.", "The strongest bonds, judged by their lengths, form separate OsC₁₂O₂N₂H₈Cl₂ groups, and the shortest contact between those is H–O at 2.34 Å. Between atoms other than H it is C–O at 3.08 Å.", "No moments survive from a start with parallel spins.", "The band gap is indirect, from Γ to the zone-boundary point k = (0.5, 0.5, 0). The least direct gap lies at the zone-boundary point k = (0.5, 0.5, 0). Here k is in the reciprocal axes of the conventional cell."]}, "run_times": {"relaxation_and_ground_state": ["The learned potential PET-MAD, first guess at the structure, which DFT may not use (54 atoms): 31 s on 4 vCPUs (AMD EPYC).", "r²SCAN+rVV10 single point, 3 runs (54 atoms): from 11 s (12 k-points) to 27 s (18 k-points, spin-polarised) on 16 vCPUs, summing to 52 s.", "r²SCAN+rVV10 relaxation, 4 runs (54 atoms): from 13 s (12 k-points, 4 steps) to 60 s (18 k-points, 12 steps) on 16 vCPUs, summing to 2.0 min.", "r²SCAN+rVV10 single point with band energies, 2 runs (54 atoms, 18 k-points): 41 s (bands at 33 k-points) and 56 s (bands at 45 k-points) on 16 vCPUs (Intel Xeon).", "r²SCAN+rVV10+SOC single point with band energies (54 atoms, 12 k-points, bands at 14 k-points): 42 s on 16 vCPUs (AMD EPYC).", "Together these used 85 vCPU-minutes."]}}